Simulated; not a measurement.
{"material": "amorphous In₇₂Zn₂₈ oxide", "nominal_atomic_percent": {"In": 30.51, "O": 57.63, "Zn": 11.86}, "how_its_cells_were_made": "The learned potential PET-MAD-S 1.6 cooled 6 melts of about 98 atoms (starting temperature 3100 to 3700 K) at 69 to 250 K/ps, with its pressure corrected to DFT's, to 45% of their starting temperature, and then to 300 K in a few ps. VASP, in r²SCAN+rVV10 without spin, then relaxed each glass's atoms and volume at 0 K. Springs kept the hot anions from pairing. So fast a quench leaves more disorder than a real glass has, and the composition may really crystallise or unmix.", "cell": "Number 4 of 6. One cell's values scatter about the glass's.", "atoms_in_the_cell": {"In": 30, "O": 57, "Zn": 12}, "structure": {"method": "A learned potential's quench, last relaxed in r²SCAN+rVV10 by our DFT code.", "cubic_cell_side_angstrom": 10.898, "positions_angstrom": {"In": [[7.51, 8.18, 10.02], [4.09, 1.41, 2.82], [2.18, 7.07, 6.55], [2.25, 7.52, 2.8], [4.03, 10.01, 5.13], [1.66, 3.89, 3.66], [4.38, 7.78, 9.82], [1.54, 6.71, 10.46], [5.23, 8.71, 2.14], [9.82, 6.74, 7.59], [7.45, 0.63, 4.07], [1.99, 9.45, 8.33], [4.08, 3.96, 6.43], [6.96, 9.03, 7.01], [0.77, 3.85, 7.53], [7.84, 1.15, 9.12], [9.47, 3.03, 3.03], [6.86, 5.17, 8.99], [5.13, 6.53, 4.62], [8.28, 8.48, 4.06], [10.36, 8.6, 1.4], [5.28, 10.84, 10.39], [0.54, 0.09, 3.36], [1.34, 3.04, 0.53], [1.75, 1.34, 5.94], [6.94, 2.9, 0.9], [9.59, 4.49, 10.09], [4.25, 4.78, 1.79], [2.33, 10.11, 0.5], [4.08, 3.9, 9.7]], "O": [[9.69, 0.31, 8.58], [3.86, 6.06, 6.2], [5.41, 4.08, 8.1], [4.02, 8.36, 3.8], [2.71, 3.6, 8.17], [7.93, 3.22, 9.94], [8.22, 10.27, 5.59], [8.57, 8.27, 8.21], [0.42, 2.12, 3.18], [0.28, 8.49, 7.58], [9.66, 9.9, 2.93], [0.17, 10.87, 5.45], [4.3, 1.8, 10.0], [0.53, 5.7, 6.64], [5.4, 0.75, 4.37], [2.8, 2.98, 2.12], [7.86, 4.31, 2.28], [4.2, 10.66, 1.48], [2.07, 3.39, 5.59], [8.65, 4.91, 7.77], [8.86, 7.19, 2.38], [6.65, 7.8, 5.27], [5.42, 4.47, 4.89], [5.63, 6.5, 2.45], [10.4, 3.98, 1.11], [2.67, 7.26, 8.74], [7.48, 1.73, 7.17], [0.24, 3.14, 9.49], [3.58, 9.82, 9.65], [8.25, 1.47, 2.3], [0.82, 8.99, 10.28], [1.7, 0.64, 7.98], [0.63, 6.84, 1.48], [1.19, 7.55, 4.62], [2.59, 9.15, 6.37], [8.02, 6.11, 10.6], [6.79, 10.17, 8.95], [5.44, 2.96, 2.38], [6.99, 9.7, 2.8], [3.96, 1.76, 6.57], [2.95, 5.55, 3.22], [2.63, 0.48, 4.15], [6.04, 7.16, 8.76], [1.23, 0.99, 0.16], [6.98, 0.91, 0.16], [10.63, 4.74, 3.73], [5.83, 8.76, 0.19], [9.53, 7.59, 5.52], [1.36, 9.44, 2.22], [2.62, 4.8, 0.09], [8.14, 2.7, 4.7], [5.57, 4.59, 0.12], [5.27, 10.15, 6.73], [3.23, 7.75, 0.77], [10.76, 6.05, 9.42], [10.41, 2.46, 6.62], [8.97, 9.39, 0.07]], "Zn": [[8.55, 3.3, 6.57], [3.36, 1.53, 8.4], [10.65, 6.23, 4.82], [7.34, 6.09, 1.59], [10.06, 9.37, 9.12], [10.08, 5.68, 2.07], [8.14, 10.62, 1.38], [5.78, 1.12, 6.54], [0.33, 1.2, 9.32], [9.5, 0.63, 6.56], [0.17, 8.97, 5.67], [6.68, 3.67, 3.82]]}}, "density": {"method": "The volume that VASP's r²SCAN+rVV10 gave after the learned potential's quench.", "known_error": "It was 4% from the measured density (root mean square) in 45 oxide glasses and dense films.", "g_per_cm3": 6.59}, "thermal_conductivity": {"method": "Calculated by the harmonic theory of Allen and Feldman, in r²SCAN+rVV10 without spin, by our plane-wave PAW DFT code. That relaxed the cell's atoms again at its volume, to 0.003 eV/Å, and found its force constants by perturbation theory, at 500 eV and Γ. They were interpolated to 4×4×4 wavevectors, with the long-ranged forces of the Born charges. A mode's diffusivity sums its couplings to the others by the heat flux, and we gave that sum's delta function a Gaussian's standard deviation of 0.96 meV, which is four spacings of the lower half of the modes. The modes have Bose–Einstein statistics, and the structure is frozen at every temperature. Anharmonicity, the long free paths of sound waves, any electrons' heat and a film's interfaces are left out.", "known_error": "It usually reads low, and it failed its check on films. For about 55 bulk oxide glasses at room temperature, it gave a median 0.8 of the measured value, and 0.65 to 1.1 for eight in ten. About a quarter of those were measured as diffusivities, which we multiplied by our own heat capacities. For 19 oxide and nitride films the median was 0.8 too, but that range was 0.5 to 1.6, and it predicted the changes between one laboratory's films no better than assuming none. In–Zn and In–Ga–Zn oxides read 0.45 to 0.75, and no oxide of Hf or Zr could be checked. Other temperatures are nearly unchecked, and the cold values can be much lower still, as Si₃N₄'s was at 100 K.", "cautions": ["Some of these results are doubtful; see the notes after them."], "at_300_k_w_per_m_k": 0.819, "along_x_y_and_z_at_300_k_w_per_m_k": [0.879, 0.773, 0.806], "by_temperature_w_per_m_k": {"100 K": 0.483, "150 K": 0.622, "200 K": 0.715, "250 K": 0.777, "300 K": 0.819, "400 K": 0.869, "500 K": 0.895, "600 K": 0.911}, "notes_on_the_results": {"cautions": ["In this cell, some interpolated modes away from Γ are imaginary, and are left out."]}}, "dielectric_response": {"method": "Perturbation theory in r²SCAN+rVV10 by our DFT code, on a shifted 2×2×2 mesh, with the ions' part from the harmonic modes at Γ. One soft mode can dominate that part in a cell.", "known_error": "These weren't themselves checked against measurements. In 356 oxide cells both constants were a median 2% above those of a method in VASP, whose static constant erred by about 25% against measured oxides. That one was 1.6 to 1.8 times too high for five of nine films with much La or Zr, and only 0.4 to 0.6 of the four highest measured constants, those of Nb₂O₅, SrTa₂O₆, LaLuO₃ and a bismuth borate.", "electronic_dielectric_constant": 4.5, "static_dielectric_constant": 16.4, "mean_born_charges_e": {"In": 3.24, "O": -2.15, "Zn": 2.12}}, "notes_on_the_results": {"remarks": ["3 of the 6 melts showed Bragg peaks at first, and ended amorphous only when cooled again, faster."]}, "run_times": ["r²SCAN+rVV10 relaxation, perturbation theory with a field and Allen–Feldman sums in our DFT code (99 atoms): 668 s on 16 vCPUs (AMD EPYC)."]}